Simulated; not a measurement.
{"formula": "Ba2Mo2F11", "space_group": "P3_2", "property": "magnetic ground state among collinear orders", "method": {"name": "r²SCAN+U (U = 2.7 eV on Mo)", "program": "dft", "known_error": "On oxides and halides with a U in our tests, it told rightly whether a magnet has a net moment or is an antiferromagnet in 158 of 184, missed measured ordered moments by 0.3 μB on average, and gave an order to 10 of 11 that really have none. Its competing phases and elements may have used any of our builds. Put on one zero, their energies agreed within 0.13 meV per atom in nine of ten, but about one magnetic run in fifty ended in another state."}, "notes": ["The moments are spins alone, and a site's is that within a sphere whose radius is about 0.4 of its atom's shortest bond. That holds only a third to three quarters of a 4d or 5d ion's spin.", "A label such as Mo1 counts that element's sites, in the structure's order.", "The gap in r²SCAN+U may be too narrow, but a U on Mo or W can also open a gap in a crystal that is really a metal."], "caution": "Some of these results are doubtful; see the notes after them.", "structure": {"cell": {"a": 7.46, "c": 15.318}, "sites": [["Ba", "3a", 0.208, 0.2305, 0], ["Ba", "3a", 0.1409, 0.6434, 0.8142], ["Mo", "3a", 0.0514, 0.2731, 0.2346], ["Mo", "3a", 0.4895, 0.3065, 0.7493], ["F", "3a", 0.0206, 0.3403, 0.9045], ["F", "3a", -0.0169, 0.3877, 0.4118], ["F", "3a", 0.0934, 0.7462, 0.0698], ["F", "3a", 0.0764, 0.115, 0.5369], ["F", "3a", 0.2188, 0.5812, 0.269], ["F", "3a", 0.0385, 0.6979, 0.4989], ["F", "3a", 0.1447, 0.1904, 0.3441], ["F", "3a", 0.4734, 0.2818, 0.8743], ["F", "3a", 0.3781, 0.0222, 0.4425], ["F", "3a", 0.4374, 0.2572, 0.6174], ["F", "3a", 0.5932, 0.2301, 0.0609]], "relaxed_in": "r²SCAN+U (U = 2.7 eV on Mo)", "starting_structure": "a calculated one from the Materials Project"}, "values": {"magnetic_order": "ferromagnetic", "kind_of_order_is_decided_in_this_method": false, "net_moment_μB_per_formula_unit": 5.0, "magnetisation_T": 0.24, "site_moments_μB": {"Mo1": 1.63, "Mo2": 1.08, "F2": 0.04, "F4": 0.03, "F5": 0.03, "F6": 0.04, "F7": 0.04, "F8": 0.04, "F9": 0.03, "F10": 0.03}, "list_of_orders": [{"order": "parallel spins", "energy_meV_per_magnetic_atom": 0}, {"order": "spins opposed in none of the Mo1–Mo2 pairs at 3.67 Å, none at 3.84 Å and 2/3 at 5.57 Å", "energy_meV_per_magnetic_atom": 0.0}, {"order": "spins opposed in none of the Mo1–Mo2 pairs at 3.67 Å, 2/3 at 3.84 Å and 2/3 at 5.57 Å", "energy_meV_per_magnetic_atom": 1.2}, {"order": "spins opposed in none of the Mo1–Mo2 pairs at 3.67 Å, 2/3 at 3.84 Å and 1/3 at 5.57 Å", "energy_meV_per_magnetic_atom": 1.2}, {"order": "spins opposed in all of the Mo1–Mo2 pairs at 3.67 Å, none at 3.84 Å and 2/3 at 5.57 Å", "energy_meV_per_magnetic_atom": 4.4}]}, "ground_state": {"method": "r²SCAN+U", "program": "dft", "energy_above_hull_meV_per_atom": 105}, "notes_on_the_results": {"notes": ["By their coarse meshes of k-points, the list's energies can be several meV off.", "The crystal's relaxation moved far from the starting structure.", "Another structure of this formula, one from the Materials Project in space group P3_2 too but with its atoms arranged differently, lies 29 meV per atom below the crystal.", "The magnetic order is undecided, since the lowest states are too close to rank with confidence. One of them has opposed spins and no net moment, and the values are for another.", "This is the lowest state found from 25 collinear starts. The list's distances and energies, per Mo, are from rougher runs with fewer k-points, on the structure relaxed from parallel spins. With the full k-points, and relaxed only where that promised a gain, the best other state lies within 0.1 meV per Mo of it. The list leaves out further states, from +1.8 up.", "The electrons with a U may settle in several states, and this is the lowest that a search found in this cell."]}}